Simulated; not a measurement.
{"formula": "LiAu4Al", "space_group": "C2/m", "property": "relaxed structure and formation energy", "method": {"name": "r²SCAN", "program": "dft", "known_error": "On alloys and other crystals with few anions or none in our tests, it missed measured formation enthalpies by 0.05 eV per atom and volumes by 1.5% on average. Its competing phases and elements may have used any of our builds. Put on one zero, their energies agreed within 0.13 meV per atom in nine of ten, but about one magnetic run in fifty ended in another state."}, "notes": ["A learned potential took the relaxation's first steps, and DFT finished it. No distortion of lower symmetry was looked for, except any that an order of spins or orbitals brings, so the crystal may be unstable against one.", "The values with spin–orbit coupling rest on a further run, with no atom moved. All the others leave it out.", "The hull is built from a list of measured and predicted phases of these elements, in the same method. Most of those were relaxed by a learned potential and then loosely by DFT, which in a few left the potential's cell as it was.", "In our tests the cohesive energies of 22 transition metals missed by 0.4 eV per atom on average, and a compound carries its elements' errors in proportion.", "The states at the Fermi level are averaged over about 0.1 eV.", "A label such as Au1 counts that element's sites, in the structure's order.", "The formation energy is relative to bcc Li, fcc Au and fcc Al.", "Our list of phases has no other structure of this formula, so none was compared."], "values": {"formation_energy_eV_per_atom": -0.381, "energy_above_hull_meV_per_atom": 22, "cohesive_energy_eV_per_atom": 3.52, "band_gap_eV": 0.0, "states_at_fermi_level_per_eV_per_atom": 0.25, "unenhanced_sommerfeld_coefficient_mJ_per_K2_per_mol_of_atoms": 0.58, "density_g_per_cm3": 14.22, "volume_Å3_per_atom": 16.0, "magnetic_order": "none", "formation_energy_with_spin_orbit_eV_per_atom": -0.385, "band_gap_with_spin_orbit_eV": 0.0, "states_at_fermi_level_with_spin_orbit_per_eV_per_atom": 0.25, "dimensions_of_bonding": 3, "is_polar": false, "nearest_neighbours_Å": {"Au–Al": 2.63, "Li–Au": 2.65}, "neighbours": {"Li": "8 Au (4 at 2.65 and 4 at 2.71 Å) [cube]", "Au1": "2 Al at 2.69 Å, 2 Li at 2.71 Å and 9 Au at 2.89 to 3.17 Å", "Au2": "2 Al at 2.63 Å, 2 Li at 2.65 Å and 9 Au at 2.92 to 3.17 Å", "Al": "8 Au (4 at 2.63 and 4 at 2.69 Å) [cube]"}, "shortest_distances_of_other_pairs_Å": {"Li–Al": 3.14, "Li–Li": 3.17, "Al–Al": 3.17}, "lowest_mixture_of_other_formulas": [{"formula": "Li2Au6Al", "space_group": "P4_2/mnm", "share_of_atoms": 0.75, "formation_energy_eV_per_atom": -0.429, "structure_is_by_analogy": true}, {"formula": "Au7Al4", "space_group": "P2_1/m", "share_of_atoms": 0.167, "formation_energy_eV_per_atom": -0.349, "structure_is_from": "our own calculations"}, {"formula": "Au8Al3", "space_group": "R-3c", "share_of_atoms": 0.083, "formation_energy_eV_per_atom": -0.274, "structure_is_from": "the Materials Project"}], "energy_above_that_mixture_meV_per_atom": 22}, "structure": {"cell": {"a": 10.126, "b": 3.173, "c": 6.275, "beta": 107.78}, "sites": [["Li", "2a", 0, 0, 0], ["Au", "4i", 0.3429, 0, 0.1753], ["Au", "4i", 0.3536, 0, 0.6751], ["Al", "2c", 0, 0, 0.5]], "relaxed_in": "r²SCAN", "before_relaxation": {"source": "a calculated one from the Alexandria database", "space_group": "C2/m", "cell": {"a": 10.218, "b": 3.249, "c": 6.246, "beta": 107.59}, "sites": [["Li", "2a", 0, 0, 0], ["Au", "4i", 0.3442, 0, 0.1751], ["Au", "4i", 0.3529, 0, 0.6753], ["Al", "2c", 0, 0, 0.5]]}}, "notes_on_the_results": {"notes": ["The relaxed crystal is itself among the listed phases, one from Alexandria.", "No lower state came from starting with parallel spins."]}, "run_times": {"relaxation_and_ground_state": ["The learned potential PET-MAD, first guess at the structure, which DFT may not use (6 atoms): 15 s on 4 vCPUs (Intel Xeon).", "r²SCAN single point, 5 runs (6 atoms): from 11 s (108 k-points, spin-polarised) to 43 s (972 k-points) on 4 vCPUs (Intel Xeon), summing to 2.0 min.", "r²SCAN relaxation, 2 runs (6 atoms): 15 s (432 k-points, 10 steps) and 20 s (972 k-points, 6 steps) on 16 vCPUs (Intel Xeon).", "r²SCAN single point with band energies (6 atoms, 540 k-points, bands at 614 k-points): 10 s on 16 vCPUs (Intel Xeon).", "r²SCAN single point with density of states (6 atoms, 225 k-points, 1,800-point k-mesh for the density of states): 11 s on 16 vCPUs (Intel Xeon).", "r²SCAN+SOC single point with density of states (6 atoms, 225 k-points, 1,800-point k-mesh for the density of states): 37 s on 16 vCPUs (Intel Xeon).", "Together these used 34 vCPU-minutes."]}}